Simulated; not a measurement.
{"formula": "Ca3MgAl8", "space_group": "R3m", "property": "relaxed structure and formation energy", "method": {"name": "r²SCAN", "program": "dft", "known_error": "On alloys and other crystals with few anions or none in our tests, it missed measured formation enthalpies by 0.05 eV per atom and volumes by 1.5% on average. Its competing phases and elements may have used one too. Put on one zero, their energies agreed within 0.13 meV per atom in nine of ten, but about one magnetic run in fifty ended in another state."}, "notes": ["A learned potential took the relaxation's first steps, and DFT finished it. No distortion of lower symmetry was looked for, except any that an order of spins or orbitals brings, so the crystal may be unstable against one.", "The hull is built from a list of measured and predicted phases of these elements, in the same method. Most of those were relaxed by a learned potential and then loosely by DFT, which in a few left the potential's cell as it was.", "The states at the Fermi level are averaged over about 0.1 eV.", "A label such as Ca1 counts that element's sites, in the structure's order.", "The formation energy is relative to fcc Ca, hcp Mg and fcc Al.", "Our list of phases has no other structure of this formula, so none was compared."], "structure": {"cell": {"a": 5.591, "c": 27.303}, "sites": [["Ca", "3a", 0, 0, 0], ["Ca", "3a", 0, 0, 0.1259], ["Ca", "3a", 0, 0, 0.5027], ["Mg", "3a", 0, 0, 0.6267], ["Al", "3a", 0, 0, 0.3138], ["Al", "3a", 0, 0, 0.8133], ["Al", "9b", 0.1665, 0.8335, 0.3958], ["Al", "9b", 0.1669, 0.8331, 0.8979]], "relaxed_in": "r²SCAN", "before_relaxation": {"source": "a calculated one from the Alexandria database", "space_group": "R3m", "cell": {"a": 5.594, "c": 27.693}, "sites": [["Ca", "3a", 0, 0, 0], ["Ca", "3a", 0, 0, 0.1262], ["Ca", "3a", 0, 0, 0.5025], ["Mg", "3a", 0, 0, 0.627], ["Al", "3a", 0, 0, 0.3141], ["Al", "3a", 0, 0, 0.8135], ["Al", "9b", 0.1666, 0.8334, 0.3961], ["Al", "9b", 0.1668, 0.8332, 0.8982]]}}, "values": {"formation_energy_eV_per_atom": -0.267, "energy_above_hull_meV_per_atom": 8, "cohesive_energy_eV_per_atom": 3.33, "band_gap_eV": 0.0, "states_at_fermi_level_per_eV_per_atom": 0.43, "unenhanced_sommerfeld_coefficient_mJ_per_K2_per_mol_of_atoms": 1.01, "density_g_per_cm3": 2.43, "volume_Å3_per_atom": 20.53, "magnetic_order": "none", "dimensions_of_bonding": 3, "is_polar": true, "nearest_neighbours_Å": {"Al–Al": 2.76, "Ca–Al": 3.22, "Mg–Al": 3.23}, "neighbours": {"Ca1": "12 Al (3 at 3.22 and 9 at 3.27 Å), 3 Mg at 3.41 Å and 1 Ca at 3.44 Å", "Ca2": "12 Al (3 at 3.28, 6 at 3.29 and 3 at 3.30 Å) and 4 Ca at 3.44 Å", "Ca3": "12 Al (6 at 3.27, 3 at 3.29 and 3 at 3.33 Å), 1 Mg at 3.39 Å and 3 Ca at 3.44 Å", "Mg": "12 Al (3 at 3.23, 6 at 3.27 and 3 at 3.28 Å) and 4 Ca (1 at 3.39 and 3 at 3.41 Å)", "Al1": "6 Al (3 at 2.76 and 3 at 2.77 Å), 3 Ca at 3.27 Å and 3 Mg at 3.28 Å [icosahedron]", "Al2": "6 Al (3 at 2.81 and 3 at 2.82 Å) and 6 Ca (3 at 3.28 and 3 at 3.29 Å) [icosahedron]", "Al3": "6 Al at 2.76 to 2.81 Å, 1 Mg at 3.23 Å and 5 Ca (2 at 3.27, 2 at 3.29 and 1 at 3.33 Å) [icosahedron]", "Al4": "6 Al at 2.77 to 2.82 Å, 4 Ca (1 at 3.22, 2 at 3.27 and 1 at 3.30 Å) and 2 Mg at 3.27 Å [icosahedron]"}, "lowest_mixture_of_other_formulas": [{"formula": "CaAl2", "space_group": "Fd-3m", "share_of_atoms": 0.75, "formation_energy_eV_per_atom": -0.363, "structure_is_from": "the Materials Project"}, {"formula": "MgAl2", "space_group": "P6_3/mmc", "share_of_atoms": 0.25, "formation_energy_eV_per_atom": -0.012, "structure_is_from": "the Materials Project"}], "energy_above_that_mixture_meV_per_atom": 8}, "notes_on_the_results": {"notes": ["The relaxed crystal is itself among the listed phases, one from Alexandria.", "No lower state came from starting with parallel or opposed spins."]}, "run_times": {"relaxation_and_ground_state": ["The learned potential PET-MAD, first guess at the structure, which DFT may not use (12 atoms): 11 s on 4 vCPUs (AMD EPYC).", "r²SCAN single point, 8 runs (12 atoms): from 12 s (196 k-points, light settings) to 29 s (392 k-points) on 4 vCPUs (AMD EPYC), summing to 2.9 min.", "r²SCAN single point, 2 runs (24 atoms, 98 k-points, spin-polarised, light settings): 14 to 15 s each on 16 vCPUs (AMD EPYC).", "r²SCAN relaxation, 2 runs (12 atoms, 4 steps): 9 s (196 k-points) and 16 s (392 k-points) on 16 vCPUs (AMD EPYC).", "r²SCAN single point with band energies (12 atoms, 196 k-points, bands at 98 k-points): 12 s on 16 vCPUs (AMD EPYC).", "Together these used 30 vCPU-minutes."]}}